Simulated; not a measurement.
{"formula": "MnPtF6", "space_group": "R-3", "property": "phonon spectrum", "method": {"name": "harmonic phonons by finite displacements in r²SCAN+U", "program": "The DFT code for the forces and phonopy 4.13 for the interpolation, with our own scripts for the force constants and sums", "known_error": "In our tests of r²SCAN on magnetic insulators, mostly with a U, the highest optical frequency at Γ, without any longitudinal shift, was typically 1% from the measured one and at worst 35% (17 crystals), and the entropy, which lacks the spins' part, up to 22% too low (4)."}, "notes": ["The force constants are from frozen waves at 20 distinct wavevectors, on a superlattice that is at least 11 Å across.", "Its magnetic state has less symmetry than its space group, as has any distortion that comes with it, which can split modes, and where it makes two kinds of one named point, the softer is listed.", "The LO–TO splitting is from Born charges and ε∞ found by perturbation theory with PBEsol+U, on the crystal as relaxed in PBEsol+U, with a U of 3.9 eV on Mn, so the longitudinal modes and the highest frequency are less sure than the rest.", "The optical frequencies at Γ are without the shift of the longitudinal modes.", "The sums over the modes are given whether or not the crystal survives to each temperature, and leave out anharmonicity, thermal expansion and the spins' part.", "An instability between the calculated wavevectors could be missed, as could a weak one to a uniform strain.", "The Debye temperature is that of a Debye spectrum with the same mean frequency, and can lie far from the usual one, which rests on the sound waves.", "The dispersion's lines are in the reciprocal axes of the conventional cell, and run from Γ up to the wave that doubles the primitive cell. A point with * is interpolated, which is least sure for the lowest branches, and can make a real mode imaginary. At ζ = 0 the longitudinal modes have their shift for that direction. The moments make some equivalent directions unlike. Each line is only one of those, and its indices don't say which.", "Wavevectors q are in the reciprocal axes of the conventional cell.", "The values leave out spin–orbit coupling.", "The remaining notes are on the crystal's structure and ground state.", "In our tests on five chlorides and bromides, the gap in r²SCAN with a U was up to 1.5 eV too narrow. We have tested no fluoride, whose gap may be several eV too narrow.", "r²SCAN+U can choose the wrong magnetic order, or give one to a crystal that really has none."], "structure": {"cell": {"a": 5.083, "c": 14.201}, "sites": [["Mn", "3a", 0, 0, 0], ["Pt", "3b", 0, 0, 0.5], ["F", "18f", 0.0152, 0.3641, 0.2472]], "relaxed_in": "r²SCAN+U (U = 1.7 eV on Mn)", "starting_structure": "a measured one from the Crystallography Open Database"}, "values": {"has_imaginary_modes": false, "highest_frequency_cm-1": 625, "optical_frequencies_at_gamma_cm-1": [124, 124, 182, 182, 188, 196, 219, 219, 222, 235, 235, 251, 318, 321, 321, 554, 554, 557, 561, 561, 567], "highest_longitudinal_frequency_at_gamma_cm-1": 625, "frequencies_at_zone_boundary_cm-1": {"q = (0, 1/2, 1)": [51, 55, 76, 105, 114, 154, 172, 178, 186, 193, 231, 232, 246, 246, 262, 312, 325, 336, 557, 560, 561, 565, 571, 574], "q = (0, 0, 3/2)": [81, 81, 88, 88, 110, 125, 157, 157, 190, 229, 229, 253, 273, 273, 292, 292, 292, 305, 542, 542, 574, 574, 577, 619], "q = (1/2, 0, 1/2)": [83, 85, 89, 95, 99, 103, 143, 173, 199, 219, 240, 260, 265, 273, 280, 292, 302, 308, 544, 546, 573, 574, 579, 608]}, "dispersion_cm-1": {"(ζ, 0, 0)": {"ζ = 0": [0, 0, 0, 124, 124, 182, 188, 196, 203, 219, 220, 222, 235, 235, 251, 318, 321, 335, 554, 557, 561, 561, 567, 618], "ζ = 3/8*": [53, 61, 88, 102, 109, 126, 163, 175, 195, 222, 234, 242, 253, 265, 284, 288, 314, 321, 544, 551, 570, 571, 577, 605], "ζ = 3/4*": [46, 80, 92, 97, 103, 132, 156, 183, 185, 216, 230, 243, 260, 272, 286, 292, 295, 326, 541, 559, 561, 576, 580, 602], "ζ = 9/8*": [53, 61, 91, 99, 108, 142, 163, 168, 191, 224, 230, 248, 253, 262, 282, 292, 312, 319, 544, 548, 570, 572, 577, 614], "ζ = 3/2": [51, 55, 76, 105, 114, 154, 172, 178, 186, 193, 231, 232, 246, 246, 262, 312, 325, 336, 557, 560, 561, 565, 571, 574]}, "(ζ, ζ, 0)": {"ζ = 0": [0, 0, 0, 124, 124, 182, 188, 196, 203, 219, 220, 222, 235, 235, 251, 318, 321, 335, 554, 557, 561, 561, 567, 618], "ζ = 1/6*": [33, 60, 64, 107, 116, 141, 173, 183, 196, 219, 225, 239, 249, 262, 274, 301, 310, 328, 546, 559, 561, 571, 574, 609], "ζ = 1/4": [45, 86, 88, 97, 104, 116, 163, 178, 189, 218, 232, 243, 257, 275, 280, 287, 305, 327, 544, 560, 563, 573, 577, 599], "ζ = 1/3*": [58, 77, 79, 106, 107, 118, 161, 176, 184, 217, 237, 242, 253, 263, 269, 296, 318, 329, 546, 562, 563, 572, 575, 589], "ζ = 1/2": [51, 55, 76, 105, 114, 154, 172, 178, 186, 193, 231, 232, 246, 246, 262, 312, 325, 336, 557, 560, 561, 565, 571, 574]}, "(0, 0, ζ)": {"ζ = 0": [0, 0, 0, 124, 124, 182, 182, 196, 212, 219, 219, 222, 235, 235, 253, 321, 321, 330, 554, 554, 561, 561, 567, 625], "ζ = 3/8*": [23, 24, 34, 120, 120, 178, 179, 182, 209, 219, 219, 235, 241, 242, 255, 318, 318, 328, 550, 551, 564, 565, 569, 624], "ζ = 3/4*": [46, 47, 65, 111, 111, 161, 169, 170, 201, 223, 223, 249, 253, 254, 264, 310, 311, 322, 546, 547, 568, 570, 573, 622], "ζ = 9/8*": [66, 67, 92, 99, 100, 140, 160, 161, 193, 227, 228, 252, 265, 266, 281, 299, 300, 313, 543, 543, 573, 573, 576, 620], "ζ = 3/2": [81, 81, 88, 88, 110, 125, 157, 157, 190, 229, 229, 253, 273, 273, 292, 292, 292, 305, 542, 542, 574, 574, 577, 619]}}, "density_of_states": {"bin_width_cm-1": 40, "percent_of_modes": [1, 8, 12, 5, 11, 10, 14, 9, 5, 0, 0, 0, 0, 8, 15, 2]}, "mean_frequency_cm-1": 287, "mean_frequency_by_element_cm-1": {"Mn": 204, "Pt": 193, "F": 317}, "debye_temperature_of_the_mean_frequency_K": 551, "widest_gap_cm-1": 202, "branch_groups": [{"branches": 18, "range_cm-1": [0, 337], "kinetic_energy_percent": {"F": 70, "Mn": 17, "Pt": 14}}, {"branches": 6, "range_cm-1": [539, 625], "kinetic_energy_percent": {"F": 91}}], "zero_point_energy_meV_per_atom": 53.5, "vibrational_free_energy_meV_per_atom": {"50 K": 53, "100 K": 51, "200 K": 38, "298 K": 16, "600 K": -89, "1000 K": -284}, "vibrational_entropy_J_per_K_mol_atoms": {"50 K": 2.4, "100 K": 7.5, "200 K": 17.2, "298 K": 24.8, "600 K": 40.5, "1000 K": 52.8}, "isochoric_heat_capacity_J_per_K_mol_atoms": {"50 K": 4.5, "100 K": 10.5, "200 K": 17.4, "298 K": 20.6, "600 K": 23.7, "1000 K": 24.5}, "isochoric_specific_heat_at_298_K_J_per_g_K": 0.454, "mean_on_site_force_constant_N_per_m": {"Mn": 161, "Pt": 819, "F": 148}, "rms_displacement_along_one_axis_at_298_K_Å": {"Mn": 0.101, "Pt": 0.088, "F": 0.127}, "rms_displacement_along_one_axis_at_0_K_Å": {"Mn": 0.045, "Pt": 0.031, "F": 0.065}, "rms_displacement_by_axis_at_298_K_Å": {"Mn": {"c": 0.095, "perpendicular to c": 0.104}, "Pt": {"c": 0.083, "perpendicular to c": 0.09}, "F": {"c": 0.13, "perpendicular to c": 0.126}}}, "ground_state": {"method": "r²SCAN+U", "program": "dft", "energy_above_hull_meV_per_atom": 0, "magnetic_order": "antiferromagnetic"}, "notes_on_the_results": {"notes": ["The zone's boundary is listed only where a wave doubles the cell. The softest mode there has 58% of its kinetic energy on Pt, 28% on F and 15% on Mn, and moves the atoms mostly perpendicular to c.", "The forces are those of its calculated antiferromagnetic order at 0 K."]}, "run_times": {"this_property": ["r²SCAN+U single point, 268 runs (spin-polarised): from 13 s (16 atoms, 128 k-points) to 3.8 min (64 atoms, 32 k-points) on 16 vCPUs, summing to 4.4 h.", "PBEsol+U single point (16 atoms, 48 k-points, spin-polarised): 13 s on 4 vCPUs (AMD EPYC).", "PBEsol+U single point (16 atoms, 196 k-points, spin-polarised): 16 s on 16 vCPUs (AMD EPYC).", "PBEsol+U relaxation (16 atoms, 48 k-points, spin-polarised, 7 steps): 14 s on 16 vCPUs (AMD EPYC).", "PBEsol+U single point with band energies, 2 runs (16 atoms, 196 k-points, spin-polarised): 18 s (bands at 66 k-points) and 25 s (bands at 133 k-points) on 16 vCPUs (AMD EPYC).", "PBEsol+U DFPT permittivity and Born charges with their ground state (16 atoms, 80 k-points, 96-point k-mesh for the field's response in a reduced basis, spin-polarised): 2.8 min on 16 vCPUs (AMD EPYC).", "phonopy, phonon spectrum and thermal properties from given force constants (8 atoms): 4 s on 4 vCPUs (AMD EPYC).", "phonopy, phonon density of states from given force constants (8 atoms): 3 s on 4 vCPUs (AMD EPYC).", "phonopy, phonon dispersion from given force constants (8 atoms): 2 s on 4 vCPUs (AMD EPYC).", "Together these used 72 vCPU-hours."]}}